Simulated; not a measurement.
{"formula": "Mg2NiI6", "space_group": "P-31m", "property": "Bader charges", "method": {"name": "r²SCAN+U+rVV10 (U = 2.4 eV on Ni), with Bader's analysis of the density", "program": "our DFT code", "known_error": "In our tests on over 100 crystals, our DFT code's and VASP's mean charges of an element differed by 0.01 e in the median, and by about 0.3 e at most, in perchlorates, where our DFT code's match a calculation with all the electrons."}, "notes": ["A Bader charge is not an oxidation state: in a salt it's usually smaller, and in an alloy it also counts how the atoms share the space.", "Our own script averages the atoms' charges, and gives any maximum of the density on a bond between two like atoms of a non-metal or metalloid to those atoms.", "The values leave out spin–orbit coupling.", "The remaining notes are on the crystal's structure and ground state.", "In our tests on five chlorides and bromides, the gap in r²SCAN with a U was up to 1.5 eV too narrow.", "With spin–orbit coupling a gap in r²SCAN+U+rVV10 is usually too narrow, so it needn't be nearer the real one than the gap without.", "r²SCAN+U+rVV10 can choose the wrong magnetic order, or give one to a crystal that really has none."], "caution": "The crystal's structure or ground state is in some doubt; see the notes after the results.", "values": {"mean_charges_e": {"Mg": 1.67, "Ni": 0.81, "I": -0.69}, "mean_basin_volumes_Å3": {"Mg": 6.4, "Ni": 12.8, "I": 45.1}}, "structure": {"cell": {"a": 7.081, "c": 6.83}, "sites": [["Mg", "2c", "1/3", "2/3", 0], ["Ni", "1a", 0, 0, 0], ["I", "6k", 0.321, 0, 0.2384]], "relaxed_in": "r²SCAN+U+rVV10 (U = 2.4 eV on Ni)", "starting_structure": "a calculated one from the Alexandria database"}, "ground_state": {"method": "r²SCAN+U+rVV10", "program": "our DFT code", "energy_above_hull_meV_per_atom": 12, "magnetic_order": "antiferromagnetic"}, "notes_on_the_results": {"notes": ["The remaining notes are on the crystal's structure and ground state.", "The ground state's band edges weren't searched for again with spin–orbit coupling, so its gap with that may be too wide."]}, "run_times": {"this_property": ["Our DFT code, r²SCAN+U+rVV10 single point with Bader charges (18 atoms, 75 k-points, spin-polarised): 20 s on 16 vCPUs (AMD EPYC)."]}}